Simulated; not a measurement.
{"material": "amorphous Al₀.₆Ge₀.₄O₁.₇ on 4H-SiC", "family": "amorphous insulators on GaN and silicon carbide", "design": {"channel": "4H-SiC", "host": "Al", "guest": "Ge", "share": 0.4, "nitrogen": 0}, "what": "one periodic stack of amorphous Al₀.₆Ge₀.₄O₁.₇ and 4H-SiC(0001), with two interfaces", "formula": "Al24C120Ge16H24O80Si120", "method": "Quenched from the melt with the learned potential PET-MAD, and partly relaxed in r²SCAN with the channel's inner planes held. The barriers use this stack's line-up, HSE06 edges for the channel, and dielectric-dependent PBE0 edges for the vibrating glass. The channel is two mirrored halves, whose backs are capped with hydrogen and face each other across a gap.", "check_against_measurements": {"summary": "Barriers for holes were compared with 18 photoemission values from three groups, mostly of simple oxides on GaN. A change of insulator within one group's values was 0.63 eV off, against 1.03 eV for predicting no change, but among the metal oxides alone it was hardly better than predicting no change. Barriers for electrons failed the same check (1.6 eV off, no better than no change), and oxynitrides, the interface's own dipole and the other properties are unchecked.", "properties": {"barrier for holes": {"bar": "missed, with an error in a change of 0.63 eV, where 0.5 was allowed and predicting no change gives 1.03", "least_change_taken_as_resolved": "0.65 eV"}}, "failed": {"barrier for electrons": "an error in a change of 1.63 eV, against a bar of 0.50 and 1.60 for predicting no change"}}, "known_limit": "Against 12 measured cases on GaN and SiC, ten of this method's conduction edges were within about 0.8 eV, as often high as low. MgO's was about 3 eV too low, and that of an oxide of Al and Ti 1.5 eV too high. So a change in the barrier for electrons between insulators was no better than predicting none.", "caveats": ["By our own rule, a cell is partly crystallised if its cations' strongest Bragg peak is over half a perfect crystal's. Glassy ones have 0.15 to 0.4 of it, and some lie between.", "The hybrid's gaps of these glasses can miss those of real films by about 2 eV either way. Silica's is 9.9 eV against a measured 8.9 (Afanas'ev and Stesmans, 2000), and MgO's barriers on GaN are 2.3 eV for holes and 0.1 for electrons, against a measured 1.2 and 2.8 (Supardan and colleagues, 2019)."], "against_photoemission": "This very pair wasn't compared. In the check's Al₂O₃ on 4H-SiC, the insulator's conduction edge over the channel's valence edge is 0.82 eV below one group's measured value, and the barrier for holes is 0.71 eV above one group's measured value. This design may miss by another amount.", "quench_ps": 13.8, "partly_crystallised": false, "strongest_bragg_peak_of_the_cations": 0.252, "barriers_ev": {"electrons": 0.801, "holes": 2.836}, "r2scan_gap_at_one_k_point_ev": 0.014, "largest_force_left_ev_angstrom": 0.073, "structure_from_learned_potential": {"lattice_angstrom": [[9.228, 5.328, 0.0], [-9.228, 5.328, 0.0], [0.0, 0.0, 44.521]], "sites_fractional": [["Si", 0.0032, 0.5061, 0.6138], ["Si", 0.1697, 0.8433, 0.6155], ["Si", 0.0002, 0.0055, 0.6153], ["Si", 0.1643, 0.3335, 0.6163], ["Si", 0.3302, 0.668, 0.6158], ["Si", 0.3339, 0.1709, 0.6152], ["Si", 0.5006, 0.5086, 0.6169], ["Si", 0.671, 0.838, 0.616], ["Si", 0.4993, 0.0049, 0.6159], ["Si", 0.6717, 0.3378, 0.6168], ["Si", 0.8388, 0.671, 0.6174], ["Si", 0.8367, 0.1743, 0.6161], ["C", 0.1676, 0.6737, 0.6007], ["C", 0.3352, 0.0051, 0.5997], ["C", 0.1667, 0.1703, 0.6009], ["C", 0.332, 0.5008, 0.6016], ["C", 0.5009, 0.8354, 0.6024], ["C", 0.5037, 0.3407, 0.6028], ["C", 0.6703, 0.6698, 0.602], ["C", 0.8342, 0.0065, 0.6009], ["C", 0.6686, 0.1698, 0.6015], ["C", 0.8357, 0.505, 0.601], ["C", 0.0004, 0.8379, 0.6013], ["C", 0.0021, 0.3379, 0.6005], ["Si", 0.1669, 0.6682, 0.559], ["Si", 0.3335, 0.0006, 0.5588], ["Si", 0.1665, 0.1671, 0.5592], ["Si", 0.3329, 0.4996, 0.5595], ["Si", 0.5001, 0.8337, 0.5599], ["Si", 0.501, 0.3349, 0.5601], ["Si", 0.6675, 0.6668, 0.5598], ["Si", 0.8332, 0.0013, 0.5593], ["Si", 0.667, 0.1671, 0.5595], ["Si", 0.8333, 0.501, 0.5593], ["Si", 0.9998, 0.8339, 0.5594], ["Si", 0.0003, 0.3337, 0.559], ["C", 0.1667, 0.5, 0.545], ["C", 0.3333, 0.8333, 0.545], ["C", 0.1667, 1.0, 0.545], ["C", 0.3333, 0.3333, 0.545], ["C", 0.5, 0.6667, 0.545], ["C", 0.5, 0.1667, 0.545], ["C", 0.6667, 0.5, 0.545], ["C", 0.8333, 0.8333, 0.545], ["C", 0.6667, 1.0, 0.545], ["C", 0.8333, 0.3333, 0.545], ["C", 0.0, 0.6667, 0.545], ["C", 0.0, 0.1667, 0.545], ["Si", 0.1667, 0.5, 0.5024], ["Si", 0.3333, 0.8333, 0.5024], ["Si", 0.1667, 1.0, 0.5024], ["Si", 0.3333, 0.3333, 0.5024], ["Si", 0.5, 0.6667, 0.5024], ["Si", 0.5, 0.1667, 0.5024], ["Si", 0.6667, 0.5, 0.5024], ["Si", 0.8333, 0.8333, 0.5024], ["Si", 0.6667, 1.0, 0.5024], ["Si", 0.8333, 0.3333, 0.5024], ["Si", 0.0, 0.6667, 0.5024], ["Si", 0.0, 0.1667, 0.5024], ["C", 0.1667, 0.6667, 0.4883], ["C", 0.3333, 0.0, 0.4883], ["C", 0.1667, 0.1667, 0.4883], ["C", 0.3333, 0.5, 0.4883], ["C", 0.5, 0.8333, 0.4883], ["C", 0.5, 0.3333, 0.4883], ["C", 0.6667, 0.6667, 0.4883], ["C", 0.8333, 0.0, 0.4883], ["C", 0.6667, 0.1667, 0.4883], ["C", 0.8333, 0.5, 0.4883], ["C", 0.0, 0.8333, 0.4883], ["C", 0.0, 0.3333, 0.4883], ["Si", 0.1667, 0.6667, 0.4459], ["Si", 0.3333, 0.0, 0.4459], ["Si", 0.1667, 0.1667, 0.4459], ["Si", 0.3333, 0.5, 0.4459], ["Si", 0.5, 0.8333, 0.4459], ["Si", 0.5, 0.3333, 0.4459], ["Si", 0.6667, 0.6667, 0.4459], ["Si", 0.8333, 0.0, 0.4459], ["Si", 0.6667, 0.1667, 0.4459], ["Si", 0.8333, 0.5, 0.4459], ["Si", 0.0, 0.8333, 0.4459], ["Si", 0.0, 0.3333, 0.4459], ["C", 1.0, 0.5, 0.4319], ["C", 0.1667, 0.8333, 0.4319], ["C", 0.0, 0.0, 0.4319], ["C", 0.1667, 0.3333, 0.4319], ["C", 0.3333, 0.6667, 0.4319], ["C", 0.3333, 0.1667, 0.4319], ["C", 0.5, 0.5, 0.4319], ["C", 0.6667, 0.8333, 0.4319], ["C", 0.5, 1.0, 0.4319], ["C", 0.6667, 0.3333, 0.4319], ["C", 0.8333, 0.6667, 0.4319], ["C", 0.8333, 0.1667, 0.4319], ["Si", 1.0, 0.5, 0.3893], ["Si", 0.1667, 0.8333, 0.3893], ["Si", 0.0, 0.0, 0.3893], ["Si", 0.1667, 0.3333, 0.3893], ["Si", 0.3333, 0.6667, 0.3893], ["Si", 0.3333, 0.1667, 0.3893], ["Si", 0.5, 0.5, 0.3893], ["Si", 0.6667, 0.8333, 0.3893], ["Si", 0.5, 1.0, 0.3893], ["Si", 0.6667, 0.3333, 0.3893], ["Si", 0.8333, 0.6667, 0.3893], ["Si", 0.8333, 0.1667, 0.3893], ["C", 0.1667, 0.6667, 0.3752], ["C", 0.3333, 0.0, 0.3752], ["C", 0.1667, 0.1667, 0.3752], ["C", 0.3333, 0.5, 0.3752], ["C", 0.5, 0.8333, 0.3752], ["C", 0.5, 0.3333, 0.3752], ["C", 0.6667, 0.6667, 0.3752], ["C", 0.8333, 0.0, 0.3752], ["C", 0.6667, 0.1667, 0.3752], ["C", 0.8333, 0.5, 0.3752], ["C", 0.0, 0.8333, 0.3752], ["C", 0.0, 0.3333, 0.3752], ["H", 0.1667, 0.6667, 0.3511], ["H", 0.3333, 0.0, 0.3511], ["H", 0.1667, 0.1667, 0.3511], ["H", 0.3333, 0.5, 0.3511], ["H", 0.5, 0.8333, 0.3511], ["H", 0.5, 0.3333, 0.3511], ["H", 0.6667, 0.6667, 0.3511], ["H", 0.8333, 0.0, 0.3511], ["H", 0.6667, 0.1667, 0.3511], ["H", 0.8333, 0.5, 0.3511], ["H", 0.0, 0.8333, 0.3511], ["H", 0.0, 0.3333, 0.3511], ["Si", 0.9984, 0.5002, 0.9985], ["Si", 0.1681, 0.8356, 0.9985], ["Si", 0.9956, 0.0006, 0.9985], ["Si", 0.1656, 0.3375, 0.9996], ["Si", 0.329, 0.6647, 0.0016], ["Si", 0.3364, 0.1698, 0.9997], ["Si", 0.5003, 0.5016, 0.0013], ["Si", 0.6639, 0.8349, 0.0004], ["Si", 0.4972, 0.9988, 0.0004], ["Si", 0.6672, 0.3326, 0.9982], ["Si", 0.8343, 0.6754, 0.9976], ["Si", 0.8371, 0.1678, 0.9992], ["C", 0.1629, 0.6669, 0.0143], ["C", 0.3334, 0.0027, 0.0142], ["C", 0.1667, 0.1686, 0.0121], ["C", 0.3319, 0.5001, 0.0149], ["C", 0.4963, 0.8332, 0.0143], ["C", 0.502, 0.3336, 0.0141], ["C", 0.6668, 0.6689, 0.0145], ["C", 0.8325, 0.0009, 0.0147], ["C", 0.6669, 0.166, 0.0131], ["C", 0.8318, 0.5028, 0.0116], ["C", 0.0025, 0.8376, 0.0131], ["C", 0.9998, 0.3359, 0.0146], ["Si", 0.1653, 0.6664, 0.0563], ["Si", 0.3331, 0.0004, 0.0564], ["Si", 0.1664, 0.1667, 0.0558], ["Si", 0.3326, 0.4999, 0.0568], ["Si", 0.4995, 0.8335, 0.0567], ["Si", 0.5008, 0.3331, 0.0564], ["Si", 0.6674, 0.6673, 0.0564], ["Si", 0.8334, 0.0002, 0.0564], ["Si", 0.6669, 0.1665, 0.056], ["Si", 0.833, 0.5007, 0.0553], ["Si", 0.0004, 0.8341, 0.0557], ["Si", 0.0001, 0.334, 0.0563], ["C", 0.1667, 0.5, 0.0706], ["C", 0.3333, 0.8333, 0.0706], ["C", 0.1667, 1.0, 0.0706], ["C", 0.3333, 0.3333, 0.0706], ["C", 0.5, 0.6667, 0.0706], ["C", 0.5, 0.1667, 0.0706], ["C", 0.6667, 0.5, 0.0706], ["C", 0.8333, 0.8333, 0.0706], ["C", 0.6667, 1.0, 0.0706], ["C", 0.8333, 0.3333, 0.0706], ["C", 0.0, 0.6667, 0.0706], ["C", 0.0, 0.1667, 0.0706], ["Si", 0.1667, 0.5, 0.1131], ["Si", 0.3333, 0.8333, 0.1131], ["Si", 0.1667, 1.0, 0.1131], ["Si", 0.3333, 0.3333, 0.1131], ["Si", 0.5, 0.6667, 0.1131], ["Si", 0.5, 0.1667, 0.1131], ["Si", 0.6667, 0.5, 0.1131], ["Si", 0.8333, 0.8333, 0.1131], ["Si", 0.6667, 1.0, 0.1131], ["Si", 0.8333, 0.3333, 0.1131], ["Si", 0.0, 0.6667, 0.1131], ["Si", 0.0, 0.1667, 0.1131], ["C", 0.1667, 0.6667, 0.1273], ["C", 0.3333, 0.0, 0.1273], ["C", 0.1667, 0.1667, 0.1273], ["C", 0.3333, 0.5, 0.1273], ["C", 0.5, 0.8333, 0.1273], ["C", 0.5, 0.3333, 0.1273], ["C", 0.6667, 0.6667, 0.1273], ["C", 0.8333, 0.0, 0.1273], ["C", 0.6667, 0.1667, 0.1273], ["C", 0.8333, 0.5, 0.1273], ["C", 0.0, 0.8333, 0.1273], ["C", 0.0, 0.3333, 0.1273], ["Si", 0.1667, 0.6667, 0.1697], ["Si", 0.3333, 0.0, 0.1697], ["Si", 0.1667, 0.1667, 0.1697], ["Si", 0.3333, 0.5, 0.1697], ["Si", 0.5, 0.8333, 0.1697], ["Si", 0.5, 0.3333, 0.1697], ["Si", 0.6667, 0.6667, 0.1697], ["Si", 0.8333, 0.0, 0.1697], ["Si", 0.6667, 0.1667, 0.1697], ["Si", 0.8333, 0.5, 0.1697], ["Si", 0.0, 0.8333, 0.1697], ["Si", 0.0, 0.3333, 0.1697], ["C", 1.0, 0.5, 0.1837], ["C", 0.1667, 0.8333, 0.1837], ["C", 0.0, 0.0, 0.1837], ["C", 0.1667, 0.3333, 0.1837], ["C", 0.3333, 0.6667, 0.1837], ["C", 0.3333, 0.1667, 0.1837], ["C", 0.5, 0.5, 0.1837], ["C", 0.6667, 0.8333, 0.1837], ["C", 0.5, 1.0, 0.1837], ["C", 0.6667, 0.3333, 0.1837], ["C", 0.8333, 0.6667, 0.1837], ["C", 0.8333, 0.1667, 0.1837], ["Si", 1.0, 0.5, 0.2262], ["Si", 0.1667, 0.8333, 0.2262], ["Si", 0.0, 0.0, 0.2262], ["Si", 0.1667, 0.3333, 0.2262], ["Si", 0.3333, 0.6667, 0.2262], ["Si", 0.3333, 0.1667, 0.2262], ["Si", 0.5, 0.5, 0.2262], ["Si", 0.6667, 0.8333, 0.2262], ["Si", 0.5, 1.0, 0.2262], ["Si", 0.6667, 0.3333, 0.2262], ["Si", 0.8333, 0.6667, 0.2262], ["Si", 0.8333, 0.1667, 0.2262], ["C", 0.1667, 0.6667, 0.2404], ["C", 0.3333, 0.0, 0.2404], ["C", 0.1667, 0.1667, 0.2404], ["C", 0.3333, 0.5, 0.2404], ["C", 0.5, 0.8333, 0.2404], ["C", 0.5, 0.3333, 0.2404], ["C", 0.6667, 0.6667, 0.2404], ["C", 0.8333, 0.0, 0.2404], ["C", 0.6667, 0.1667, 0.2404], ["C", 0.8333, 0.5, 0.2404], ["C", 0.0, 0.8333, 0.2404], ["C", 0.0, 0.3333, 0.2404], ["H", 0.1667, 0.6667, 0.2644], ["H", 0.3333, 0.0, 0.2644], ["H", 0.1667, 0.1667, 0.2644], ["H", 0.3333, 0.5, 0.2644], ["H", 0.5, 0.8333, 0.2644], ["H", 0.5, 0.3333, 0.2644], ["H", 0.6667, 0.6667, 0.2644], ["H", 0.8333, 0.0, 0.2644], ["H", 0.6667, 0.1667, 0.2644], ["H", 0.8333, 0.5, 0.2644], ["H", 0.0, 0.8333, 0.2644], ["H", 0.0, 0.3333, 0.2644], ["O", 0.9419, 0.8347, 0.7004], ["O", 0.547, 0.1068, 0.7466], ["O", 0.005, 0.3403, 0.9189], ["O", 0.3615, 0.9847, 0.783], ["O", 0.3106, 0.5728, 0.7038], ["O", 0.5078, 0.2542, 0.8556], ["O", 0.5604, 0.034, 0.8673], ["O", 0.8558, 0.1766, 0.9632], ["O", 0.1994, 0.6706, 0.917], ["Ge", 0.9968, 0.1985, 0.835], ["Al", 0.5007, 0.547, 0.9304], ["O", 0.8579, 0.6823, 0.6539], ["Ge", 0.4935, 0.3904, 0.8715], ["O", 0.8165, 0.4844, 0.91], ["O", 0.1756, 0.9581, 0.7375], ["Al", 0.8472, 0.3582, 0.9299], ["O", 0.9748, 0.0036, 0.9617], ["Al", 0.9291, 0.432, 0.7344], ["Ge", 0.5841, 0.8426, 0.7294], ["O", 0.48, 0.9893, 0.9625], ["O", 0.6203, 0.7264, 0.7063], ["O", 0.6884, 0.9679, 0.7577], ["Al", 0.8356, 0.886, 0.6754], ["Ge", 0.9336, 0.9149, 0.7928], ["Al", 0.9647, 0.6794, 0.6867], ["O", 0.5569, 0.915, 0.8093], ["O", 0.855, 0.2016, 0.6528], ["O", 0.7085, 0.9228, 0.8656], ["O", 0.1027, 0.7437, 0.8018], ["Al", 0.2749, 0.5694, 0.7436], ["O", 0.8872, 0.268, 0.7508], ["Al", 0.8715, 0.112, 0.7626], ["O", 0.3618, 0.1752, 0.9622], ["O", 0.807, 0.4542, 0.7622], ["Al", 0.333, 0.0172, 0.6675], ["O", 0.1441, 0.1684, 0.9167], ["O", 0.1594, 0.3432, 0.9626], ["O", 0.1256, 0.686, 0.6969], ["Al", 0.5577, 0.0412, 0.7823], ["O", 0.661, 0.5567, 0.866], ["O", 0.0221, 0.0763, 0.8576], ["O", 0.1507, 0.3244, 0.6529], ["Al", 0.8502, 0.3626, 0.673], ["O", 0.2849, 0.4236, 0.7567], ["O", 0.3957, 0.1002, 0.9103], ["Ge", 0.1046, 0.585, 0.7951], ["O", 0.4623, 0.3725, 0.912], ["O", 0.4985, 0.5309, 0.6531], ["O", 0.8354, 0.9971, 0.915], ["Al", 0.4271, 0.0798, 0.8696], ["O", 0.8586, 0.4887, 0.7026], ["Al", 0.9977, 0.1792, 0.9386], ["O", 0.8464, 0.2001, 0.8482], ["O", 0.3155, 0.6607, 0.9648], ["Ge", 0.3604, 0.074, 0.7441], ["O", 0.9027, 0.0774, 0.8015], ["Ge", 0.3425, 0.681, 0.8951], ["Ge", 0.2213, 0.9247, 0.8114], ["Al", 0.6748, 0.6329, 0.8298], ["O", 0.9997, 0.4911, 0.9615], ["O", 0.1406, 0.1683, 0.703], ["O", 0.3281, 0.6543, 0.8576], ["O", 0.662, 0.8381, 0.9643], ["Ge", 0.4679, 0.5666, 0.6895], ["O", 0.9551, 0.451, 0.8121], ["Al", 0.7771, 0.3747, 0.8011], ["O", 0.005, 0.5062, 0.6506], ["O", 0.4708, 0.8508, 0.9128], ["O", 0.4418, 0.7301, 0.7563], ["O", 0.3973, 0.2386, 0.7601], ["Al", 0.4685, 0.7348, 0.7976], ["O", 0.1171, 0.0031, 0.8022], ["Al", 0.1545, 0.494, 0.9396], ["O", 0.6879, 0.8388, 0.6516], ["Ge", 0.6014, 0.1175, 0.705], ["O", 0.354, 0.4042, 0.8581], ["O", 0.3279, 0.1622, 0.6508], ["O", 0.3426, 0.5399, 0.9163], ["O", 0.8124, 0.8062, 0.8212], ["O", 0.8407, 0.7083, 0.9621], ["Al", 0.3236, 0.8134, 0.9446], ["O", 0.0099, 0.3676, 0.696], ["Al", 0.167, 0.5691, 0.6782], ["O", 0.4891, 0.4898, 0.9658], ["Al", 0.789, 0.6234, 0.8996], ["O", 0.5261, 0.9211, 0.7037], ["O", 0.6732, 0.6791, 0.9185], ["Al", 0.3094, 0.5057, 0.8348], ["O", 0.1784, 0.8644, 0.6515], ["Ge", 0.7532, 0.5823, 0.7706], ["O", 0.6661, 0.3117, 0.961], ["O", 0.6996, 0.3447, 0.6521], ["Al", 0.5456, 0.1513, 0.9403], ["Al", 0.6775, 0.0495, 0.8381], ["O", 0.4058, 0.0864, 0.7034], ["O", 0.1431, 0.3535, 0.8225], ["Al", 0.652, 1.0, 0.8988], ["Ge", 0.4244, 0.3986, 0.7455], ["O", 0.1065, 0.5561, 0.7544], ["O", 0.9862, 0.0107, 0.6513], ["O", 0.6885, 0.1665, 0.9176], ["O", 0.9671, 0.0201, 0.7546], ["O", 0.5889, 0.5522, 0.7574], ["Ge", 0.3091, 0.1979, 0.926], ["O", 0.2791, 0.6143, 0.8027], ["O", 0.8791, 0.7627, 0.7662], ["O", 0.9093, 0.8027, 0.8868], ["O", 0.8672, 0.0384, 0.6987], ["O", 0.508, 0.6159, 0.8171], ["Ge", 0.8774, 0.9429, 0.8784], ["Ge", 0.015, 0.2027, 0.6811], ["O", 0.3083, 0.65, 0.6512], ["O", 0.1912, 0.8412, 0.9625], ["O", 0.4835, 0.0131, 0.6515], ["O", 0.4547, 0.414, 0.7067], ["Ge", 0.0493, 0.0004, 0.7218], ["Al", 0.8032, 0.8385, 0.9441], ["O", 0.6696, 0.1869, 0.8056], ["O", 0.2852, 0.9585, 0.8471], ["O", 0.7139, 0.5096, 0.8084]]}, "structure_after_r2scan": {"lattice_angstrom": [[9.228, 5.328, 0.0], [-9.228, 5.328, 0.0], [0.0, 0.0, 44.521]], "sites_fractional": [["Si", 0.0023, 0.5026, 0.6142], ["Si", 0.1692, 0.8396, 0.6159], ["Si", 0.0012, 0.0039, 0.6153], ["Si", 0.1645, 0.3315, 0.6168], ["Si", 0.3304, 0.6655, 0.6164], ["Si", 0.3344, 0.1695, 0.6156], ["Si", 0.5005, 0.5049, 0.6168], ["Si", 0.6711, 0.835, 0.6166], ["Si", 0.5004, 0.0026, 0.6161], ["Si", 0.6714, 0.3353, 0.617], ["Si", 0.8381, 0.6688, 0.6175], ["Si", 0.8363, 0.1707, 0.616], ["C", 0.1666, 0.6702, 0.6012], ["C", 0.3342, 0.002, 0.6002], ["C", 0.1667, 0.1681, 0.6012], ["C", 0.3315, 0.4981, 0.602], ["C", 0.5002, 0.8324, 0.6029], ["C", 0.5028, 0.3371, 0.6029], ["C", 0.6689, 0.6664, 0.6021], ["C", 0.8333, 0.0029, 0.6012], ["C", 0.6677, 0.1666, 0.6016], ["C", 0.8347, 0.5023, 0.6014], ["C", 0.9998, 0.8353, 0.6017], ["C", 0.0012, 0.3348, 0.6008], ["Si", 0.1671, 0.668, 0.5592], ["Si", 0.3338, 0.0006, 0.5589], ["Si", 0.167, 0.1674, 0.5592], ["Si", 0.333, 0.4996, 0.5596], ["Si", 0.5005, 0.8335, 0.5599], ["Si", 0.5012, 0.3347, 0.5599], ["Si", 0.6677, 0.6668, 0.5597], ["Si", 0.8335, 0.0011, 0.5592], ["Si", 0.6673, 0.1669, 0.5595], ["Si", 0.8337, 0.5011, 0.5593], ["Si", 0.0002, 0.8339, 0.5594], ["Si", 0.0007, 0.3337, 0.559], ["C", 0.1667, 0.5, 0.545], ["C", 0.3333, 0.8333, 0.545], ["C", 0.1667, 1.0, 0.545], ["C", 0.3333, 0.3333, 0.545], ["C", 0.5, 0.6667, 0.545], ["C", 0.5, 0.1667, 0.545], ["C", 0.6667, 0.5, 0.545], ["C", 0.8333, 0.8333, 0.545], ["C", 0.6667, 1.0, 0.545], ["C", 0.8333, 0.3333, 0.545], ["C", 0.0, 0.6667, 0.545], ["C", 0.0, 0.1667, 0.545], ["Si", 0.1667, 0.5, 0.5024], ["Si", 0.3333, 0.8333, 0.5024], ["Si", 0.1667, 1.0, 0.5024], ["Si", 0.3333, 0.3333, 0.5024], ["Si", 0.5, 0.6667, 0.5024], ["Si", 0.5, 0.1667, 0.5024], ["Si", 0.6667, 0.5, 0.5024], ["Si", 0.8333, 0.8333, 0.5024], ["Si", 0.6667, 1.0, 0.5024], ["Si", 0.8333, 0.3333, 0.5024], ["Si", 0.0, 0.6667, 0.5024], ["Si", 0.0, 0.1667, 0.5024], ["C", 0.1667, 0.6667, 0.4883], ["C", 0.3333, 0.0, 0.4883], ["C", 0.1667, 0.1667, 0.4883], ["C", 0.3333, 0.5, 0.4883], ["C", 0.5, 0.8333, 0.4883], ["C", 0.5, 0.3333, 0.4883], ["C", 0.6667, 0.6667, 0.4883], ["C", 0.8333, 0.0, 0.4883], ["C", 0.6667, 0.1667, 0.4883], ["C", 0.8333, 0.5, 0.4883], ["C", 0.0, 0.8333, 0.4883], ["C", 0.0, 0.3333, 0.4883], ["Si", 0.1667, 0.6667, 0.4459], ["Si", 0.3333, 0.0, 0.4459], ["Si", 0.1667, 0.1667, 0.4459], ["Si", 0.3333, 0.5, 0.4459], ["Si", 0.5, 0.8333, 0.4459], ["Si", 0.5, 0.3333, 0.4459], ["Si", 0.6667, 0.6667, 0.4459], ["Si", 0.8333, 0.0, 0.4459], ["Si", 0.6667, 0.1667, 0.4459], ["Si", 0.8333, 0.5, 0.4459], ["Si", 0.0, 0.8333, 0.4459], ["Si", 0.0, 0.3333, 0.4459], ["C", 1.0, 0.5, 0.4319], ["C", 0.1667, 0.8333, 0.4319], ["C", 0.0, 0.0, 0.4319], ["C", 0.1667, 0.3333, 0.4319], ["C", 0.3333, 0.6667, 0.4319], ["C", 0.3333, 0.1667, 0.4319], ["C", 0.5, 0.5, 0.4319], ["C", 0.6667, 0.8333, 0.4319], ["C", 0.5, 1.0, 0.4319], ["C", 0.6667, 0.3333, 0.4319], ["C", 0.8333, 0.6667, 0.4319], ["C", 0.8333, 0.1667, 0.4319], ["Si", 1.0, 0.5, 0.3893], ["Si", 0.1667, 0.8333, 0.3893], ["Si", 0.0, 0.0, 0.3893], ["Si", 0.1667, 0.3333, 0.3893], ["Si", 0.3333, 0.6667, 0.3893], ["Si", 0.3333, 0.1667, 0.3893], ["Si", 0.5, 0.5, 0.3893], ["Si", 0.6667, 0.8333, 0.3893], ["Si", 0.5, 1.0, 0.3893], ["Si", 0.6667, 0.3333, 0.3893], ["Si", 0.8333, 0.6667, 0.3893], ["Si", 0.8333, 0.1667, 0.3893], ["C", 0.1667, 0.6667, 0.3752], ["C", 0.3333, 0.0, 0.3752], ["C", 0.1667, 0.1667, 0.3752], ["C", 0.3333, 0.5, 0.3752], ["C", 0.5, 0.8333, 0.3752], ["C", 0.5, 0.3333, 0.3752], ["C", 0.6667, 0.6667, 0.3752], ["C", 0.8333, 0.0, 0.3752], ["C", 0.6667, 0.1667, 0.3752], ["C", 0.8333, 0.5, 0.3752], ["C", 0.0, 0.8333, 0.3752], ["C", 0.0, 0.3333, 0.3752], ["H", 0.1667, 0.6667, 0.3511], ["H", 0.3333, 0.0, 0.3511], ["H", 0.1667, 0.1667, 0.3511], ["H", 0.3333, 0.5, 0.3511], ["H", 0.5, 0.8333, 0.3511], ["H", 0.5, 0.3333, 0.3511], ["H", 0.6667, 0.6667, 0.3511], ["H", 0.8333, 0.0, 0.3511], ["H", 0.6667, 0.1667, 0.3511], ["H", 0.8333, 0.5, 0.3511], ["H", 0.0, 0.8333, 0.3511], ["H", 0.0, 0.3333, 0.3511], ["Si", 0.9988, 0.4973, 0.9985], ["Si", 0.1688, 0.8327, 0.9985], ["Si", 0.9955, 0.998, 0.9987], ["Si", 0.1656, 0.3342, 0.9999], ["Si", 0.3292, 0.662, 0.0016], ["Si", 0.3354, 0.1666, 0.9997], ["Si", 0.4998, 0.4988, 0.0014], ["Si", 0.6641, 0.8319, 0.0004], ["Si", 0.4968, 0.9954, 0.0004], ["Si", 0.6661, 0.3284, 0.9981], ["Si", 0.8343, 0.6722, 0.9978], ["Si", 0.8369, 0.1654, 0.9994], ["C", 0.1622, 0.6636, 0.0144], ["C", 0.3328, 0.9998, 0.0142], ["C", 0.1659, 0.1651, 0.0124], ["C", 0.3313, 0.4973, 0.015], ["C", 0.4963, 0.8301, 0.0144], ["C", 0.5011, 0.3305, 0.014], ["C", 0.666, 0.6654, 0.0147], ["C", 0.8314, 0.9975, 0.0149], ["C", 0.6661, 0.1624, 0.0133], ["C", 0.8309, 0.4991, 0.0115], ["C", 0.0021, 0.8343, 0.0132], ["C", 0.9991, 0.3326, 0.0148], ["Si", 0.1655, 0.6662, 0.0563], ["Si", 0.3334, 0.0003, 0.0563], ["Si", 0.1666, 0.1664, 0.0557], ["Si", 0.3328, 0.4997, 0.0568], ["Si", 0.4998, 0.8332, 0.0566], ["Si", 0.501, 0.3329, 0.0563], ["Si", 0.6674, 0.6671, 0.0564], ["Si", 0.8335, 0.0001, 0.0565], ["Si", 0.667, 0.1661, 0.0559], ["Si", 0.8331, 0.5003, 0.0552], ["Si", 0.0009, 0.834, 0.0557], ["Si", 0.0003, 0.3339, 0.0564], ["C", 0.1667, 0.5, 0.0706], ["C", 0.3333, 0.8333, 0.0706], ["C", 0.1667, 1.0, 0.0706], ["C", 0.3333, 0.3333, 0.0706], ["C", 0.5, 0.6667, 0.0706], ["C", 0.5, 0.1667, 0.0706], ["C", 0.6667, 0.5, 0.0706], ["C", 0.8333, 0.8333, 0.0706], ["C", 0.6667, 1.0, 0.0706], ["C", 0.8333, 0.3333, 0.0706], ["C", 0.0, 0.6667, 0.0706], ["C", 0.0, 0.1667, 0.0706], ["Si", 0.1667, 0.5, 0.1131], ["Si", 0.3333, 0.8333, 0.1131], ["Si", 0.1667, 1.0, 0.1131], ["Si", 0.3333, 0.3333, 0.1131], ["Si", 0.5, 0.6667, 0.1131], ["Si", 0.5, 0.1667, 0.1131], ["Si", 0.6667, 0.5, 0.1131], ["Si", 0.8333, 0.8333, 0.1131], ["Si", 0.6667, 1.0, 0.1131], ["Si", 0.8333, 0.3333, 0.1131], ["Si", 0.0, 0.6667, 0.1131], ["Si", 0.0, 0.1667, 0.1131], ["C", 0.1667, 0.6667, 0.1273], ["C", 0.3333, 0.0, 0.1273], ["C", 0.1667, 0.1667, 0.1273], ["C", 0.3333, 0.5, 0.1273], ["C", 0.5, 0.8333, 0.1273], ["C", 0.5, 0.3333, 0.1273], ["C", 0.6667, 0.6667, 0.1273], ["C", 0.8333, 0.0, 0.1273], ["C", 0.6667, 0.1667, 0.1273], ["C", 0.8333, 0.5, 0.1273], ["C", 0.0, 0.8333, 0.1273], ["C", 0.0, 0.3333, 0.1273], ["Si", 0.1667, 0.6667, 0.1697], ["Si", 0.3333, 0.0, 0.1697], ["Si", 0.1667, 0.1667, 0.1697], ["Si", 0.3333, 0.5, 0.1697], ["Si", 0.5, 0.8333, 0.1697], ["Si", 0.5, 0.3333, 0.1697], ["Si", 0.6667, 0.6667, 0.1697], ["Si", 0.8333, 0.0, 0.1697], ["Si", 0.6667, 0.1667, 0.1697], ["Si", 0.8333, 0.5, 0.1697], ["Si", 0.0, 0.8333, 0.1697], ["Si", 0.0, 0.3333, 0.1697], ["C", 1.0, 0.5, 0.1837], ["C", 0.1667, 0.8333, 0.1837], ["C", 0.0, 0.0, 0.1837], ["C", 0.1667, 0.3333, 0.1837], ["C", 0.3333, 0.6667, 0.1837], ["C", 0.3333, 0.1667, 0.1837], ["C", 0.5, 0.5, 0.1837], ["C", 0.6667, 0.8333, 0.1837], ["C", 0.5, 1.0, 0.1837], ["C", 0.6667, 0.3333, 0.1837], ["C", 0.8333, 0.6667, 0.1837], ["C", 0.8333, 0.1667, 0.1837], ["Si", 1.0, 0.5, 0.2262], ["Si", 0.1667, 0.8333, 0.2262], ["Si", 0.0, 0.0, 0.2262], ["Si", 0.1667, 0.3333, 0.2262], ["Si", 0.3333, 0.6667, 0.2262], ["Si", 0.3333, 0.1667, 0.2262], ["Si", 0.5, 0.5, 0.2262], ["Si", 0.6667, 0.8333, 0.2262], ["Si", 0.5, 1.0, 0.2262], ["Si", 0.6667, 0.3333, 0.2262], ["Si", 0.8333, 0.6667, 0.2262], ["Si", 0.8333, 0.1667, 0.2262], ["C", 0.1667, 0.6667, 0.2404], ["C", 0.3333, 0.0, 0.2404], ["C", 0.1667, 0.1667, 0.2404], ["C", 0.3333, 0.5, 0.2404], ["C", 0.5, 0.8333, 0.2404], ["C", 0.5, 0.3333, 0.2404], ["C", 0.6667, 0.6667, 0.2404], ["C", 0.8333, 0.0, 0.2404], ["C", 0.6667, 0.1667, 0.2404], ["C", 0.8333, 0.5, 0.2404], ["C", 0.0, 0.8333, 0.2404], ["C", 0.0, 0.3333, 0.2404], ["H", 0.1667, 0.6667, 0.2644], ["H", 0.3333, 0.0, 0.2644], ["H", 0.1667, 0.1667, 0.2644], ["H", 0.3333, 0.5, 0.2644], ["H", 0.5, 0.8333, 0.2644], ["H", 0.5, 0.3333, 0.2644], ["H", 0.6667, 0.6667, 0.2644], ["H", 0.8333, 0.0, 0.2644], ["H", 0.6667, 0.1667, 0.2644], ["H", 0.8333, 0.5, 0.2644], ["H", 0.0, 0.8333, 0.2644], ["H", 0.0, 0.3333, 0.2644], ["O", 0.9451, 0.8203, 0.7006], ["O", 0.5485, 0.0878, 0.746], ["O", 0.0049, 0.3304, 0.9192], ["O", 0.3619, 0.9615, 0.7824], ["O", 0.3059, 0.5477, 0.7036], ["O", 0.5049, 0.2385, 0.8561], ["O", 0.5619, 0.0211, 0.8669], ["O", 0.8557, 0.1726, 0.9634], ["O", 0.1982, 0.6602, 0.9168], ["Ge", 0.994, 0.1732, 0.8338], ["Al", 0.4969, 0.5323, 0.93], ["O", 0.8559, 0.6809, 0.6545], ["Ge", 0.4925, 0.376, 0.8717], ["O", 0.8138, 0.4713, 0.9109], ["O", 0.1772, 0.9464, 0.7382], ["Al", 0.8464, 0.3446, 0.9296], ["O", 0.9734, 0.9994, 0.9621], ["Al", 0.9291, 0.4056, 0.7333], ["Ge", 0.5792, 0.822, 0.7288], ["O", 0.4796, 0.9823, 0.9627], ["O", 0.6154, 0.7037, 0.7071], ["O", 0.6833, 0.9452, 0.7577], ["Al", 0.8395, 0.8683, 0.6744], ["Ge", 0.9331, 0.8875, 0.7917], ["Al", 0.9645, 0.6645, 0.6867], ["O", 0.553, 0.8884, 0.8094], ["O", 0.8527, 0.1913, 0.6532], ["O", 0.7028, 0.9003, 0.8662], ["O", 0.1036, 0.7181, 0.8041], ["Al", 0.2727, 0.5466, 0.7432], ["O", 0.8882, 0.2451, 0.7516], ["Al", 0.8689, 0.0863, 0.7622], ["O", 0.3579, 0.1676, 0.9624], ["O", 0.8041, 0.4248, 0.7614], ["Al", 0.3321, 0.012, 0.6672], ["O", 0.142, 0.1568, 0.9172], ["O", 0.1582, 0.3368, 0.9631], ["O", 0.1242, 0.6679, 0.6975], ["Al", 0.5587, 0.0138, 0.781], ["O", 0.6616, 0.5405, 0.8659], ["O", 0.0207, 0.0553, 0.8579], ["O", 0.148, 0.3206, 0.6537], ["Al", 0.8446, 0.3483, 0.6729], ["O", 0.288, 0.4059, 0.7576], ["O", 0.3939, 0.0857, 0.9105], ["Ge", 0.1022, 0.56, 0.7947], ["O", 0.4636, 0.3587, 0.9127], ["O", 0.4984, 0.5179, 0.6533], ["O", 0.8334, 0.9854, 0.915], ["Al", 0.4259, 0.0629, 0.869], ["O", 0.8581, 0.4755, 0.703], ["Al", 0.997, 0.1698, 0.9388], ["O", 0.8446, 0.1733, 0.8485], ["O", 0.3142, 0.6556, 0.9651], ["Ge", 0.3635, 0.0572, 0.7443], ["O", 0.9014, 0.0521, 0.8011], ["Ge", 0.3407, 0.6686, 0.8947], ["Ge", 0.2221, 0.9018, 0.8108], ["Al", 0.6726, 0.6063, 0.8283], ["O", 0.0007, 0.4844, 0.9618], ["O", 0.1378, 0.1572, 0.7039], ["O", 0.324, 0.6343, 0.8576], ["O", 0.6629, 0.8319, 0.9644], ["Ge", 0.4654, 0.5449, 0.6898], ["O", 0.9533, 0.4247, 0.8118], ["Al", 0.7761, 0.3465, 0.7999], ["O", 0.001, 0.4967, 0.6512], ["O", 0.4688, 0.8391, 0.9128], ["O", 0.4378, 0.7088, 0.756], ["O", 0.4013, 0.2209, 0.7613], ["Al", 0.4651, 0.7084, 0.7973], ["O", 0.1144, 0.9775, 0.8027], ["Al", 0.1542, 0.4855, 0.9395], ["O", 0.6898, 0.8318, 0.6522], ["Ge", 0.598, 0.0976, 0.7034], ["O", 0.3496, 0.3904, 0.8613], ["O", 0.3275, 0.1581, 0.6513], ["O", 0.339, 0.5288, 0.9172], ["O", 0.809, 0.7804, 0.82], ["O", 0.8399, 0.7037, 0.9624], ["Al", 0.3218, 0.8052, 0.944], ["O", 0.0025, 0.3496, 0.6969], ["Al", 0.1646, 0.5507, 0.6778], ["O", 0.4878, 0.4857, 0.9661], ["Al", 0.7861, 0.6089, 0.8997], ["O", 0.5201, 0.9005, 0.7036], ["O", 0.6692, 0.6644, 0.9186], ["Al", 0.3067, 0.4838, 0.8351], ["O", 0.1772, 0.857, 0.6523], ["Ge", 0.7552, 0.5561, 0.7697], ["O", 0.6626, 0.3007, 0.9613], ["O", 0.6973, 0.3377, 0.6524], ["Al", 0.5466, 0.1417, 0.9397], ["Al", 0.6742, 0.028, 0.837], ["O", 0.4051, 0.0713, 0.7034], ["O", 0.1443, 0.328, 0.8232], ["Al", 0.652, 0.9872, 0.8981], ["Ge", 0.4263, 0.3795, 0.7461], ["O", 0.1047, 0.5326, 0.7541], ["O", 0.9894, 0.0088, 0.6518], ["O", 0.6887, 0.1542, 0.9175], ["O", 0.9594, 0.9897, 0.7542], ["O", 0.59, 0.5329, 0.7586], ["Ge", 0.3067, 0.1837, 0.9255], ["O", 0.2763, 0.5892, 0.8029], ["O", 0.8882, 0.734, 0.7663], ["O", 0.9095, 0.7911, 0.8897], ["O", 0.8651, 0.0188, 0.6988], ["O", 0.5031, 0.5892, 0.8176], ["Ge", 0.874, 0.926, 0.8783], ["Ge", 0.0097, 0.1841, 0.6804], ["O", 0.3068, 0.643, 0.6518], ["O", 0.1922, 0.835, 0.9627], ["O", 0.4839, 0.0085, 0.6519], ["O", 0.4565, 0.3947, 0.7072], ["Ge", 0.0514, 0.9858, 0.7214], ["Al", 0.8003, 0.829, 0.9433], ["O", 0.6679, 0.1585, 0.8053], ["O", 0.2852, 0.9405, 0.8468], ["O", 0.7136, 0.4825, 0.8079]]}, "definitions": "The barrier for holes is the channel's valence edge less the insulator's, and that for electrons is the insulator's conduction edge less the channel's. By our own rule, the glass's valence edge passes over one filled level for every 20 anions, which in oxides usually puts it 0.2 to 0.7 eV under the highest, and with nitrogen can put it further. Its conduction edge passes over up to as many empty levels that are spread over fewer than ten atoms.", "run_times": ["r²SCAN and HSE06 on the channel's crystal (8 atoms): 8 s on 16 vCPUs (Intel Xeon).", "melt, quench and vibrations of the glass with PET-MAD, 6 runs (116 atoms): 2,377 to 3,209 s each on 4 vCPUs (AMD EPYC).", "r²SCAN relaxation of the glass in the DFT code, 6 runs (116 atoms): 170 to 387 s each on 16 vCPUs (AMD EPYC, Intel Xeon).", "levels of the glass in the DFT code, once with HSE06 and twice with dielectric-dependent PBE0, 6 runs (116 atoms): 204 to 743 s each on 16 vCPUs (AMD EPYC, Intel Xeon).", "melt and quench of the insulator on the channel with PET-MAD, 10 runs (288 atoms): 1,035 to 1,558 s each on 16 vCPUs (AMD EPYC).", "r²SCAN relaxation of the stack in the DFT code, 10 runs (384 atoms): 183 to 391 s each on 16 vCPUs (AMD EPYC, Intel Xeon)."]}